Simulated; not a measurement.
{"material": "amorphous Ge₀.₉Zr₀.₁O₂ on monolayer WSe₂", "family": "amorphous insulators on monolayer channels", "design": {"channel": "WSe2", "host": "Ge", "guest": "Zr", "share": 0.1, "nitrogen": 0}, "what": "one cell of amorphous Ge₀.₉Zr₀.₁O₂", "formula": "Zr4Ge34O76", "method": "Quenched from the melt with the learned potential PET-MAD, which also gave the vibrations, and relaxed with its cell in r²SCAN (our DFT code). The gap with vibrations is from one snapshot, so its difference from the gap at rest is noisy. A gap is at Γ. It passes over one filled level for every 20 anions, and up to as many empty ones that are spread over fewer than ten atoms. The optical permittivity is from r²SCAN in VASP.", "check_against_measurements": {"summary": "This method failed its check, against 20 barriers for holes by photoemission on MoS₂ and WS₂ of one or more layers. A change of insulator was 1.31 eV off (root mean square), where 0.5 was allowed and predicting no change gives 1.28. The values were 1.0 eV off, and the worst, one each of TiO₂ and ZnO, 2.5 eV. Three changes of channel on silica were 0.95 eV off, against 0.57. Six conduction edges by internal photoemission were from 0.4 eV too low to 1.4 eV too high. These figures are from before hydrogen was tethered to the anions in the melt. The channel's gap, which the barrier for electrons subtracts, is unchecked, as are the density, the permittivity and the bonds.", "properties": {}}, "caveats": ["By our own rule, a cell is partly crystallised if its cations' strongest Bragg peak is over half a perfect crystal's. Glassy ones have 0.15 to 0.4 of it, and some lie between.", "The hybrid's gaps of these glasses can miss those of real films by about 2 eV either way. Silica's is 9.9 eV against a measured 8.9 (Afanas'ev and Stesmans, 2000)."], "quench_ps": 14.1, "partly_crystallised": false, "density_g_cm3": 3.403, "optical_permittivity_zz": 2.521, "gap_ev": {"r2scan": 3.868, "hse06": 5.027, "dielectric_dependent_pbe0": 7.317, "dielectric_dependent_pbe0_with_vibrations": 6.812}, "cations": {"Ge": {"anions_around": 4.059, "median_bond_angstrom": 1.75}, "Zr": {"anions_around": 5.0, "median_bond_angstrom": 2.002}}, "largest_force_left_ev_angstrom": 0.043, "structure_from_learned_potential": {"lattice_angstrom": [[12.531, 0.0, 0.0], [0.0, 12.531, 0.0], [0.0, 0.0, 12.531]], "sites_fractional": [["O", 0.5775, 0.641, 0.3904], ["O", 0.686, 0.6471, 0.7859], ["O", 0.7688, 0.1168, 0.8823], ["Ge", 0.7517, 0.1837, 0.5605], ["O", 0.6333, 0.3211, 0.9898], ["Zr", 0.9089, 0.1917, 0.8944], ["Ge", 0.2737, 0.5873, 0.9036], ["O", 0.101, 0.9984, 0.375], ["O", 0.18, 0.6826, 0.8652], ["O", 0.6609, 0.8347, 0.2058], ["O", 0.7224, 0.3206, 0.5645], ["O", 0.5485, 0.2453, 0.781], ["O", 0.2469, 0.4478, 0.5612], ["O", 0.0319, 0.8073, 0.4621], ["O", 0.8624, 0.2972, 0.9993], ["Ge", 0.6067, 0.7233, 0.7049], ["Ge", 0.9172, 0.8483, 0.5293], ["Zr", 0.5835, 0.9358, 0.1101], ["O", 0.4599, 0.7386, 0.7221], ["Ge", 0.5772, 0.5789, 0.2633], ["O", 0.6735, 0.9283, 0.9721], ["Ge", 0.3727, 0.9146, 0.5149], ["Ge", 0.3316, 0.9281, 0.9622], ["Ge", 0.9368, 0.4089, 0.7016], ["O", 0.4688, 0.6352, 0.1984], ["O", 0.361, 0.1653, 0.6441], ["O", 0.6369, 0.7337, 0.5694], ["O", 0.6962, 0.6152, 0.203], ["Ge", 0.7518, 0.7391, 0.238], ["O", 0.2378, 0.0357, 0.9657], ["O", 0.4719, 0.9409, 0.2297], ["O", 0.5832, 0.4414, 0.2827], ["Ge", 0.2475, 0.5698, 0.4959], ["O", 0.7689, 0.4152, 0.1542], ["O", 0.3564, 0.8999, 0.825], ["O", 0.4198, 0.3516, 0.9243], ["Ge", 0.1696, 0.3814, 0.6575], ["O", 0.2349, 0.8991, 0.5408], ["Ge", 0.3175, 0.3803, 0.0136], ["O", 0.4475, 0.9593, 0.6311], ["O", 0.976, 0.0598, 0.8037], ["Ge", 0.5504, 0.3424, 0.8793], ["O", 0.0672, 0.4624, 0.7066], ["O", 0.0952, 0.8976, 0.868], ["O", 0.6915, 0.2437, 0.2873], ["Ge", 0.7564, 0.3816, 0.0221], ["Ge", 0.8005, 0.031, 0.3822], ["Ge", 0.709, 0.3786, 0.2721], ["Ge", 0.7219, 0.5169, 0.8193], ["O", 0.6069, 0.8452, 0.7717], ["O", 0.9372, 0.2968, 0.7817], ["O", 0.2519, 0.8282, 0.0195], ["Ge", 0.4792, 0.9027, 0.7608], ["O", 0.2393, 0.6237, 0.1914], ["Ge", 0.1662, 0.6741, 0.2981], ["Ge", 0.1476, 0.8799, 0.4325], ["O", 0.5987, 0.4525, 0.8061], ["O", 0.8589, 0.7677, 0.1548], ["O", 0.0647, 0.1274, 0.1921], ["O", 0.3565, 0.5925, 0.4088], ["O", 0.3448, 0.5526, 0.7872], ["O", 0.4365, 0.7965, 0.4794], ["O", 0.7815, 0.9401, 0.76], ["O", 0.0368, 0.7395, 0.0239], ["Ge", 0.139, 0.7906, 0.9457], ["Ge", 0.2358, 0.1933, 0.6957], ["O", 0.4725, 0.5856, 0.5893], ["O", 0.8045, 0.4164, 0.3662], ["O", 0.2452, 0.3207, 0.762], ["O", 0.2176, 0.7971, 0.3423], ["O", 0.8352, 0.1368, 0.6624], ["Zr", 0.5103, 0.1353, 0.6802], ["O", 0.8869, 0.0139, 0.2754], ["Ge", 0.0251, 0.0135, 0.2574], ["O", 0.0606, 0.1327, 0.9625], ["Ge", 0.8863, 0.0142, 0.707], ["O", 0.1428, 0.5885, 0.4079], ["O", 0.8154, 0.9234, 0.4697], ["Zr", 0.1897, 0.133, 0.0952], ["O", 0.2874, 0.0735, 0.2033], ["O", 0.9666, 0.934, 0.6275], ["O", 0.4784, 0.158, 0.2932], ["O", 0.0385, 0.6877, 0.2473], ["O", 0.3682, 0.4453, 0.1274], ["Ge", 0.398, 0.0414, 0.2833], ["O", 0.8564, 0.7329, 0.5773], ["O", 0.2492, 0.2701, 0.057], ["Ge", 0.6962, 0.9979, 0.8583], ["O", 0.3647, 0.6325, 0.0006], ["Ge", 0.612, 0.1335, 0.2623], ["O", 0.7889, 0.7229, 0.3739], ["O", 0.191, 0.0797, 0.76], ["O", 0.6279, 0.0853, 0.1342], ["O", 0.6672, 0.0338, 0.3464], ["O", 0.827, 0.1514, 0.4478], ["Ge", 0.9955, 0.778, 0.1513], ["Ge", 0.7985, 0.4218, 0.5042], ["Ge", 0.7505, 0.6795, 0.5011], ["Ge", 0.1109, 0.0379, 0.8673], ["O", 0.224, 0.4673, 0.9533], ["Ge", 0.4648, 0.6614, 0.468], ["O", 0.2637, 0.6644, 0.6014], ["O", 0.6244, 0.1298, 0.5738], ["O", 0.9242, 0.4014, 0.5614], ["O", 0.0492, 0.9064, 0.1689], ["O", 0.7381, 0.5446, 0.5319], ["O", 0.8305, 0.4921, 0.7361], ["O", 0.5565, 0.0271, 0.799], ["Ge", 0.3584, 0.5844, 0.1329], ["O", 0.4542, 0.9455, 0.0129], ["O", 0.7658, 0.5025, 0.9502], ["Ge", 0.3752, 0.6324, 0.68], ["O", 0.3709, 0.0146, 0.42], ["O", 0.1423, 0.2517, 0.6043]]}, "structure_after_r2scan": {"lattice_angstrom": [[12.188, 0.214, 0.09], [0.214, 12.956, 0.431], [0.09, 0.431, 12.535]], "sites_fractional": [["O", 0.5782, 0.6471, 0.3879], ["O", 0.6479, 0.6216, 0.7928], ["O", 0.7554, 0.1221, 0.8682], ["Ge", 0.7644, 0.189, 0.5557], ["O", 0.6231, 0.3028, 0.9884], ["Zr", 0.8992, 0.1899, 0.8831], ["Ge", 0.2739, 0.5921, 0.9096], ["O", 0.1051, 0.9922, 0.3667], ["O", 0.1883, 0.6974, 0.8685], ["O", 0.6446, 0.8201, 0.2031], ["O", 0.7439, 0.3234, 0.5549], ["O", 0.5151, 0.229, 0.7965], ["O", 0.2579, 0.4562, 0.5752], ["O", 0.0311, 0.8096, 0.468], ["O", 0.8551, 0.2723, 0.0036], ["Ge", 0.5983, 0.7154, 0.7017], ["Ge", 0.918, 0.8446, 0.545], ["Zr", 0.5879, 0.9427, 0.1152], ["O", 0.4485, 0.748, 0.7149], ["Ge", 0.5895, 0.5746, 0.2741], ["O", 0.6801, 0.9323, 0.9756], ["Ge", 0.3757, 0.9174, 0.5121], ["Ge", 0.3383, 0.9344, 0.9643], ["Ge", 0.9331, 0.417, 0.6943], ["O", 0.4808, 0.6132, 0.1922], ["O", 0.3589, 0.1669, 0.6296], ["O", 0.6406, 0.7198, 0.5682], ["O", 0.7164, 0.6122, 0.2217], ["Ge", 0.7523, 0.7398, 0.2417], ["O", 0.238, 0.0391, 0.9638], ["O", 0.4736, 0.9508, 0.2341], ["O", 0.5975, 0.4423, 0.3095], ["Ge", 0.2465, 0.5756, 0.5044], ["O", 0.7474, 0.4096, 0.1416], ["O", 0.3644, 0.9038, 0.8303], ["O", 0.4159, 0.3765, 0.9282], ["Ge", 0.1729, 0.3856, 0.6648], ["O", 0.2363, 0.8929, 0.5396], ["Ge", 0.3076, 0.386, 0.0195], ["O", 0.4482, 0.9607, 0.6247], ["O", 0.973, 0.0565, 0.8081], ["Ge", 0.5391, 0.3294, 0.8771], ["O", 0.0657, 0.4615, 0.7159], ["O", 0.1043, 0.9053, 0.8709], ["O", 0.6881, 0.2402, 0.2868], ["Ge", 0.7472, 0.3603, 0.0172], ["Ge", 0.7975, 0.027, 0.3944], ["Ge", 0.7147, 0.3696, 0.2717], ["Ge", 0.711, 0.4986, 0.8062], ["O", 0.6117, 0.8321, 0.7614], ["O", 0.9159, 0.3045, 0.7743], ["O", 0.2643, 0.8316, 0.0238], ["Ge", 0.4839, 0.8992, 0.7534], ["O", 0.2436, 0.6263, 0.2], ["Ge", 0.1682, 0.677, 0.304], ["Ge", 0.1502, 0.875, 0.4318], ["O", 0.6066, 0.4144, 0.7841], ["O", 0.8552, 0.7819, 0.153], ["O", 0.0515, 0.1226, 0.1825], ["O", 0.3569, 0.606, 0.416], ["O", 0.3464, 0.5607, 0.7932], ["O", 0.4443, 0.8039, 0.4769], ["O", 0.7821, 0.9446, 0.7622], ["O", 0.0459, 0.7476, 0.031], ["Ge", 0.1504, 0.798, 0.9504], ["Ge", 0.2343, 0.1968, 0.6899], ["O", 0.4708, 0.5976, 0.5966], ["O", 0.8265, 0.3959, 0.3512], ["O", 0.2494, 0.3103, 0.764], ["O", 0.2203, 0.7932, 0.3447], ["O", 0.8534, 0.1346, 0.6543], ["Zr", 0.5079, 0.137, 0.6815], ["O", 0.8816, 0.9995, 0.2859], ["Ge", 0.0209, 0.0087, 0.2537], ["O", 0.0579, 0.1374, 0.9518], ["Ge", 0.8933, 0.0102, 0.7074], ["O", 0.1393, 0.5909, 0.4156], ["O", 0.8112, 0.9285, 0.4961], ["Zr", 0.1809, 0.1382, 0.0858], ["O", 0.2814, 0.0788, 0.1964], ["O", 0.973, 0.9196, 0.6418], ["O", 0.4733, 0.1605, 0.2822], ["O", 0.0362, 0.6987, 0.256], ["O", 0.353, 0.4392, 0.1366], ["Ge", 0.3933, 0.0489, 0.2794], ["O", 0.8614, 0.7251, 0.5836], ["O", 0.2393, 0.2747, 0.0527], ["Ge", 0.696, 0.0016, 0.8577], ["O", 0.366, 0.6257, 0.0062], ["Ge", 0.6131, 0.1328, 0.2627], ["O", 0.7914, 0.7436, 0.3769], ["O", 0.1895, 0.0832, 0.753], ["O", 0.6431, 0.0822, 0.1414], ["O", 0.6602, 0.036, 0.3602], ["O", 0.8309, 0.1461, 0.4417], ["Ge", 0.9959, 0.7872, 0.1529], ["Ge", 0.8177, 0.4223, 0.4853], ["Ge", 0.7618, 0.6779, 0.4997], ["Ge", 0.1135, 0.0408, 0.8667], ["O", 0.2133, 0.4781, 0.9582], ["Ge", 0.4666, 0.6711, 0.4697], ["O", 0.2498, 0.6677, 0.6038], ["O", 0.6311, 0.1484, 0.5815], ["O", 0.9417, 0.4137, 0.5537], ["O", 0.0476, 0.9108, 0.1644], ["O", 0.7547, 0.5445, 0.4958], ["O", 0.8222, 0.5029, 0.7165], ["O", 0.559, 0.0167, 0.7902], ["Ge", 0.3602, 0.574, 0.1396], ["O", 0.4577, 0.9647, 0.0166], ["O", 0.7624, 0.4739, 0.9339], ["Ge", 0.3662, 0.6434, 0.6827], ["O", 0.3637, 0.0194, 0.4165], ["O", 0.1386, 0.269, 0.6054]]}, "run_times": ["r²SCAN and HSE06 on the channel in our DFT code, 2 runs (3 to 12 atoms): 24 to 45 s each on 16 vCPUs (AMD EPYC, Intel Xeon).", "melt, quench and vibrations of the glass with PET-MAD, 6 runs (114 atoms): 2,086 to 2,244 s each on 4 vCPUs (AMD EPYC).", "r²SCAN relaxation of the glass in our DFT code, 6 runs (114 atoms): 181 to 609 s each on 16 vCPUs (AMD EPYC, Intel Xeon).", "levels of the glass in our DFT code, once with HSE06 and twice with dielectric-dependent PBE0, 6 runs (114 atoms): 412 to 1,887 s each on 16 vCPUs (AMD EPYC, Intel Xeon).", "melt and quench of the film with PET-MAD, 16 runs (144 atoms): 1,118 to 3,330 s each on 4 vCPUs (AMD EPYC, Intel Xeon).", "relaxation of the sheet on the film with PET-MAD and D3, 16 runs (180 atoms): 287 to 1,591 s each on 4 vCPUs (AMD EPYC, Intel Xeon).", "r²SCAN+rVV10 relaxation of the stack in our DFT code, 16 runs (180 atoms): 99 to 253 s each on 16 vCPUs (AMD EPYC, Intel Xeon)."]}